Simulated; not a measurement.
{"formula": "BiVO4", "space_group": "I4_1/a", "property": "point defect", "of": {"defect": "Cl on O's site"}, "method": {"name": "r²SCAN supercell at one k-point, searched from several starting structures in PBEsol, relaxed in VASP, given its energies by single points in our DFT code, corrected for its size, and set against HSE06's band edges", "program": "VASP 6.6.1 for the supercells' structures, with our DFT code for their energies, our DFT code for the band edges and the permittivity, and pydefect 0.10.1 for the correction", "known_error": "Twenty donors' levels were 0.15 eV from measured ones on average, but the seven deeper than 0.1 eV were 0.4 off and the worst 1.4; formation energies were 0.5 eV off for Schottky and Frenkel pairs, nearly all in halides, and a like calculation of neutral oxygen vacancies was 0.8 eV off. All those tests but the oxygen vacancies' had VASP's energies for the supercells, and not our DFT code's. The cells weren't relaxed again in our DFT code, which would usually change the energies only slightly. A capture's relaxation and emission peak are more sensitive to that."}, "notes": ["Only the nearest neighbours are listed, so longer bonds may be left out. In such a compound of Bi and V, HSE06's gap may be too wide as well as too narrow, and the levels' depths err with it. The edges' error also passes into the formation energies of charged states, and of those with a shallow or localised carrier.", "The remaining notes are on the crystal's structure and ground state.", "With spin–orbit coupling a gap in r²SCAN is usually too narrow, so it needn't be nearer the real one than the gap without."], "structure": {"origin_choice": 2, "cell": {"a": 5.121, "c": 11.621}, "sites": [["Bi", "4a", 0, 0.25, 0.125], ["V", "4b", 0, 0.25, 0.625], ["O", "16f", 0.1391, 0.0011, 0.7037]], "relaxed_in": "r²SCAN", "starting_structure": "a calculated one from the Materials Project"}, "values": {"host_band_gap_eV": 3.29, "stable_charges": [1, 0], "transition_levels": [{"charges": "+1/0", "above_valence_band_eV": 2.27, "below_conduction_band_eV": 1.02}], "formation_energy_with_fermi_level_at_valence_band_top_eV": {"+1": -0.63, "0": 1.63}, "formation_energy_with_fermi_level_in_mid_gap_eV": 1.01, "growth_for_these_energies": {"favours_the_defect": "most", "chemical_potentials_from_elements_at_0_K_eV": {"Cl": -1.38, "O": -1.95}, "in_equilibrium_with": ["solid V₉O₁₇", "solid V₆O₁₃ from the Materials Project", "solid BiOCl from the Materials Project"]}, "unpaired_electrons": {"+1": 0, "0": 1}, "capture_of_a_carrier": {"charge_before": 0, "captures": "hole", "zero_phonon_line_eV": 2.26, "relaxation_energy_eV": 0.8, "mean_phonon_energy_meV": 71, "huang_rhys_factor": 11.2, "classical_barrier_to_nonradiative_capture_eV": 0.67, "emission_peak_if_radiative_eV": 1.47, "emission_width_at_300_K_eV": 0.6}}, "ground_state": {"method": "r²SCAN", "program": "our DFT code", "energy_above_hull_meV_per_atom": 0, "magnetic_order": "none"}, "notes_on_the_results": {"notes": ["Charges from +1 to −1 were calculated, in a supercell of 60 atoms whose images lie 10.0 Å apart. There, at one mean-value k-point, away from Γ, VASP relaxed eight defect structures with PBEsol, and then, with r²SCAN, the best at each charge that the defect held. A relaxation stops, often at its first step in the second functional, once it is predicted to gain under 4 meV more in the first or 8 meV in the second, and that gain is counted. One that runs out of steps may have up to 50 meV left. The size correction (after Kumagai and Oba) uses a static permittivity of 67 to 90 by axis. Of two sites it is on the one that is lowest at a charge of +1, by 0.01 eV in PBEsol. Its other charges were started only there, and on another site its levels may differ.", "Aligned by the mean electrostatic potential, HSE06's valence-band top lies 0.46 eV below r²SCAN's, and its conduction-band bottom 0.42 eV above r²SCAN's, whose gap is 2.41 eV with the supercell's settings. These values leave out spin–orbit coupling, which narrows the ground state's gap by 0.14 eV. Unless it is said below, a deep level stays put while those edges move, so its depth changes by that edge's shift.", "The formation energies and levels are from single points in our DFT code with r²SCAN, at the same k-point, on the structures that VASP relaxed: the perfect cell's and the defect's at charges of +1 and 0. The elements' energies are our DFT code's too, as the chemical potentials are. The structures, the spins, the orbitals that decide which states count and the relaxation that follows a capture are VASP's. So are r²SCAN's own gap and band edges above.", "At a charge of +1, it has 1 V at 2.38 Å, 2 Bi at 2.70 to 2.78 Å and 4 O at 2.80 to 2.90 Å, where O had 1 V at 1.72 Å, 2 Bi at 2.43 to 2.47 Å and 4 O at 2.77 Å, and one V atom has moved 0.8 Å away from the defect's site. At a charge of 0, with one unpaired electron and 81% of the atoms' spin on one V, it has 1 V at 2.34 Å, 2 Bi at 2.72 to 2.76 Å and 1 O at 2.82 Å, where O had 1 V at 1.72 Å, 2 Bi at 2.43 to 2.47 Å and 1 O at 2.78 Å, and one V atom has moved 0.8 Å away from the defect's site.", "At a charge of 0 the defect can capture a hole from the valence-band top, which frees 2.26 eV. The atoms then move, by 2.8 amu^½ Å in mass-weighted distance, and give 0.80 eV to phonons, so the emission peaks at 1.47 eV. Of that relaxation, 0.28 eV is the correction for the cell's size, mostly for the ions' polarisation beyond it. The motion and its forces are only those within the cell. By the forces that set off that motion, the phonons' mean energy is 71 meV, and so the Huang–Rhys factor is 11. That makes the band 0.56 eV wide at half its height in the cold, and 0.60 eV at 300 K. The two states' parabolas cross 0.67 eV up, which is the classical barrier to capture without light. Any error in HSE06's gap passes into these energies. Stiff modes rule the phonons' mean energy, so the Huang–Rhys factor is a lower bound. In our tests in GaN, this method's emission peaks were 0.15 to 0.9 eV too low.", "Cl₂ and O₂ are taken as no richer than at 1000 K and 1 bar, and all else is at 0 K. With the Fermi level less than 0.63 eV above the valence-band top its energy is below zero, so it would form until it had pushed the Fermi level back.", "The remaining notes are on the crystal's structure and ground state.", "The crystal's relaxation began in space group C2/c with 12 atoms in the primitive cell, and ended within 0.03 Å of the higher symmetry of space group I4_1/a.", "Without spin–orbit coupling, a wide gap in r²SCAN of an oxide of Bi is typically within about 10% of the measured edge of absorption."]}, "run_times": {"this_property": ["Our DFT code, r²SCAN single point, 5 runs: from 6 s (12 atoms, 75 k-points) to 48 s (60 atoms, 1 k-point, spin-polarised) on 4 vCPUs, summing to 2.0 min.", "Our DFT code, r²SCAN single point with band energies (12 atoms, 75 k-points, bands at 125 k-points): 9 s on 16 vCPUs (AMD EPYC).", "Our DFT code, r²SCAN single point with band energies (12 atoms, 128 k-points, bands at 4 k-points): 12 s on 4 vCPUs (AMD EPYC).", "Our DFT code, HSE06 single point with band energies (12 atoms, 75 k-points, bands at 7 k-points): 92 s on 16 vCPUs (AMD EPYC).", "Our DFT code, r²SCAN DFPT Γ-point phonons, permittivity and Born charges with their ground state (12 atoms, 96 k-points, further k-points of its own for the field's response): 28 s on 16 vCPUs (AMD EPYC).", "Our DFT code, r²SCAN DFPT Γ-point phonons with their ground state (12 atoms, 384 k-points): 54 s on 16 vCPUs (AMD EPYC).", "pydefect, finite-size charge corrections, 9 runs: 2 to 3 s each on 4 vCPUs (AMD EPYC), summing to 24 s.", "Its runs, timed or not, include those on the perfect crystal, and any on an element, but not those behind its hull of competing phases."]}}